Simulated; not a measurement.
{"formula": "CaFeSi2O6", "space_group": "C2/c", "property": "the electronic and static permittivities, Born charges and optical vibrations at Γ", "method": {"name": "the dielectric response, starting from the crystal as relaxed in r²SCAN0", "program": "our DFT code", "run_in": "r²SCAN+U, with HSE06's ε∞", "as_run": ["A magnet's response isn't set up here in r²SCAN0, and r²SCAN gave no gap of 0.3 eV or more, so the crystal was relaxed again in r²SCAN+U, with a U of 2.5 eV on Fe. Its cell is then 1.6% larger, and its gap on the k-mesh is 3.02 eV."], "in_general": "Perturbation theory gives the electronic permittivity and, except in most magnets, the Born charges. Where it can't take the ground state's functional, another stands in. Harmonic vibrations give the ions' part. Against measurements, r²SCAN's electronic permittivity was typically 5% off (HSE06's 2%), at worst 31% high or 66% low, and the top frequency 3%. Across 120 crystals, r²SCAN's static permittivity was typically 4% off below 20, and 21% above. Our DFT code gives the electrons' response and force constants. A repeat uses VASP. Our own scripts take slopes where runs give only forces or Berry phases, impose symmetry and sum rules, find the modes, and apply Gonze and Lee's formulas.", "caveats": ["Our DFT code calculated the vibrations at Γ and the Born charges in r²SCAN+U, from the forces and the Berry phases with atoms moved, for the relaxed crystal, in its magnetic order. Perturbation theory here doesn't take that functional with spin, so the electronic permittivity is HSE06's, on the same structure. In our tests HSE06's electronic permittivity was 5% below the measured one in MnO, and 7 to 25% below PBEsol+U's in four oxides."]}, "notes": ["Our DFT code calculated the vibrations at Γ and the Born charges in r²SCAN+U, from the forces and the Berry phases with atoms moved, for the relaxed crystal, in its magnetic order. Perturbation theory here doesn't take that functional with spin, so the electronic permittivity is HSE06's, on the same structure. In our tests HSE06's electronic permittivity was 5% below the measured one in MnO, and 7 to 25% below PBEsol+U's in four oxides."], "structure": {"cell": {"a": 9.794, "b": 8.99, "c": 5.228, "beta": 104.71}, "sites": [["Ca", "4e", 0, 0.2002, 0.25], ["Fe", "4e", 0, 0.591, 0.25], ["Si", "8f", 0.2118, 0.0925, 0.766], ["O", "8f", 0.12, 0.4091, 0.1541], ["O", "8f", 0.1362, 0.246, 0.6768], ["O", "8f", 0.1502, 0.019, 0.0054]], "relaxed_in": "r²SCAN0", "starting_structure": "a measured one from the Crystallography Open Database"}, "values": {"electronic_permittivity": "3.0 (in HSE06, on the structure from r²SCAN+U)", "static_permittivity": 9.1, "refractive_index": "1.733 (in HSE06, on the structure from r²SCAN+U)", "birefringence": "0.029 (in HSE06, on the structure from r²SCAN+U)", "lowest_optical_vibration_at_Γ_in_cm⁻¹": "106 (in r²SCAN+U)", "highest_vibration_at_Γ_without_the_longitudinal_shift_in_cm⁻¹": "1054 (in r²SCAN+U)", "highest_vibration_at_Γ_with_the_longitudinal_shift_in_cm⁻¹": 1133}, "notes_on_the_results": {"notes": ["A magnet's response isn't set up here in r²SCAN0, and r²SCAN gave no gap of 0.3 eV or more, so the crystal was relaxed again in r²SCAN+U, with a U of 2.5 eV on Fe. Its cell is then 1.6% larger, and its gap on the k-mesh is 3.02 eV.", "Electronic permittivity ε∞, with the ions held: 2.98 along b, and from 2.96 to 3.06 in the plane of a and c, with a mean of 3.00. Well below the gap and above the vibrations, the mean gives a refractive index of 1.733, and the birefringence is 0.029.", "Born charges in e, as means over directions: Ca +2.46, Fe +2.30, Si +3.26, O1 −1.86 (principal values −2.33, −1.70 and −1.56), O2 −1.87 (principal values −2.56, −1.68 and −1.36), O3 −1.92 (principal values −2.84, −1.50 and −1.40).", "Static permittivity, with the ions free and the cell held: 7.89 along b, and from 7.70 to 11.7 in the plane of a and c, with a mean of 9.10. Of the 6.09 that the ions add to the mean, 1.22 comes from the vibration at 119 cm⁻¹ (kinetic energy 46% Ca, 39% O and 13% Fe), 0.75 from that at 293 cm⁻¹ (40% O, 37% Ca, 12% Si and 11% Fe) and 0.73 from that at 179 cm⁻¹ (39% Fe, 28% Ca and 27% O). The polar vibrations' mean frequency, weighted by what each adds and taken over inverse squares, is 197 cm⁻¹.", "Optical vibrations at Γ, without the longitudinal shift, run from 106 to 1054 cm⁻¹, and number 57. The lowest one's kinetic energy is 57% Ca, 15% O, 15% Si and 12% Fe, and the highest one's 57% O and 43% Si. With the field that a long polar wave brings, the highest frequency in any direction is 1133 cm⁻¹.", "For comparison, the crystal was relaxed again and calculated wholly in PBEsol, with a U of 3.5 eV on Fe. Its volume there is 0.3% smaller. That gives a mean electronic permittivity of 3.36 and a static one of 9.87, with the lowest vibration at 103 cm⁻¹."]}, "run_times": {"this_calculation": ["Our DFT code, r²SCAN single point (20 atoms, 48 k-points, spin-polarised): 30 s on 4 vCPUs (Intel Xeon).", "Our DFT code, r²SCAN single point, 2 runs (20 atoms, spin-polarised): 26 s (240 k-points) and 44 s (180 k-points) on 16 vCPUs.", "Our DFT code, r²SCAN relaxation (20 atoms, 90 k-points, spin-polarised, 10 steps): 2.0 min on 16 vCPUs (Intel Xeon).", "Our DFT code, r²SCAN+U single point, 4 runs (20 atoms, spin-polarised): from 39 s (24 k-points, light settings) to 54 s (48 k-points) on 4 vCPUs (Intel Xeon), summing to 3.1 min.", "Our DFT code, r²SCAN+U single point (20 atoms, 180 k-points, spin-polarised): 27 s on 16 vCPUs (AMD EPYC).", "Our DFT code, r²SCAN+U search for the lowest filling of the orbitals, 2 runs (20 atoms, 12 k-points, spin-polarised, light settings): 26 to 49 s each on 4 vCPUs (Intel Xeon).", "Our DFT code, r²SCAN+U relaxation (20 atoms, 48 k-points, spin-polarised, 7 steps): 57 s on 16 vCPUs (AMD EPYC).", "Our DFT code, r²SCAN+U single point with band energies, 2 runs (20 atoms, 180 k-points, spin-polarised): 26 s (bands at 97 k-points) and 64 s (bands at 6 k-points) on 16 vCPUs.", "Our DFT code, r²SCAN+U finite-difference Γ-point phonons with their ground state (20 atoms, 48 k-points, spin-polarised): 20 min on 16 vCPUs (Intel Xeon).", "Our DFT code, r²SCAN+U single point with Berry-phase polarisation, 31 runs (20 atoms, 80 k-points, spin-polarised): 37 s to 4.5 min each on 16 vCPUs, summing to 54 min.", "Our DFT code, HSE06 single point (20 atoms, 12 k-points, spin-polarised): 63 s on 16 vCPUs (AMD EPYC).", "Our DFT code, HSE06 DFPT permittivity and Born charges with their ground state (20 atoms, 12 k-points, spin-polarised): 6.8 min on 16 vCPUs (AMD EPYC).", "Our DFT code, PBEsol+U single point, 4 runs (20 atoms, spin-polarised): from 26 s (30 k-points, light settings) to 55 s (48 k-points) on 4 vCPUs (Intel Xeon), summing to 2.7 min.", "Our DFT code, PBEsol+U single point (20 atoms, 180 k-points, spin-polarised): 30 s on 16 vCPUs (Intel Xeon).", "Our DFT code, PBEsol+U search for the lowest filling of the orbitals, 2 runs (20 atoms, 12 k-points, spin-polarised, light settings): 26 to 78 s each on 4 vCPUs (Intel Xeon).", "Our DFT code, PBEsol+U relaxation (20 atoms, 48 k-points, spin-polarised, 6 steps): 34 s on 16 vCPUs (AMD EPYC).", "Our DFT code, PBEsol+U single point with band energies, 2 runs (20 atoms, 180 k-points, spin-polarised): 12 s (bands at 14 k-points) and 31 s (bands at 98 k-points) on 16 vCPUs.", "Our DFT code, PBEsol+U DFPT Γ-point phonons, permittivity and Born charges with their ground state (20 atoms, 75 k-points, 144-point k-mesh for the field's response in a reduced basis, spin-polarised): 16 min on 16 vCPUs (Intel Xeon).", "Together these used 29 vCPU-hours."]}}